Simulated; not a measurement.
{"formula": "Cs3Al2Sb3", "space_group": "P2_1/m", "property": "point defect", "of": {"defect": "Ba on Cs's site", "site": ["Cs", "2e", 0.9632, 0.25, 0.5973]}, "method": {"name": "HSE06 supercell at one k-point, with the atoms held where r²SCAN+rVV10 left them after a search in PBEsol, and corrected for its size", "program": "VASP 6.6.1, with our DFT code for the band gap and the permittivities, and pydefect 0.10.1 for the correction"}, "notes": ["Charges from +1 to −1 were calculated, in a supercell of 48 atoms whose images lie 10.7 Å apart. There, at one mean-value k-point, away from Γ, VASP relaxed 14 defect structures with PBEsol, and then, with r²SCAN+rVV10, the best at each charge that the defect held. A relaxation stops, often at its first step in the second functional, once it is predicted to gain under 4 meV more in the first or 8 meV in the second, and that gain is counted. One that runs out of steps may have up to 50 meV left. The size correction (after Kumagai and Oba) uses a static permittivity of 9.7 to 15.3 by axis. Of three sites it is on the one that is lowest at a charge of +1, by 0.19 and 0.20 eV in PBEsol. Its other charges were started only there, and on another site its levels may differ.", "Only the nearest neighbours are listed, so longer bonds may be left out.", "A shallow level's depth isn't the hybrid's own, since the model takes its mass and permittivity from the study in r²SCAN.", "The remaining notes are on the crystal's structure and ground state.", "Without spin–orbit coupling, a narrow gap in r²SCAN+rVV10 of a compound of Sb, Te, Hg or Tl can be too wide as well as too narrow."], "caution": "Some of these results are doubtful; see the notes after them.", "values": {"host_band_gap_eV": 1.26, "stable_charges": [1, 0], "further_charges_may_be_stable": true, "transition_levels": [{"charges": "+1/0", "above_valence_band_eV": 1.21, "below_conduction_band_eV": 0.05, "kind": "shallow donor"}]}, "structure": {"cell": {"a": 8.562, "b": 6.374, "c": 11.609, "beta": 109.52}, "sites": [["Cs", "2e", 0.0352, 0.25, 0.1455], ["Cs", "2e", 0.3499, 0.25, 0.9416], ["Cs", "2e", 0.9632, 0.25, 0.5973], ["Al", "4f", 0.4886, 0.4992, 0.3476], ["Sb", "2e", 0.3171, 0.25, 0.4629], ["Sb", "2e", 0.6812, 0.25, 0.2682], ["Sb", "2e", 0.718, 0.25, 0.8219]], "relaxed_in": "r²SCAN+rVV10", "starting_structure": "a guess, made by putting other elements into another crystal's structure, and relaxing or resizing it with learned potentials"}, "ground_state": {"method": "r²SCAN+rVV10", "program": "our DFT code", "energy_above_hull_meV_per_atom": 0, "magnetic_order": "none"}, "notes_on_the_results": {"notes": ["VASP then ran HSE06 on three of the defect's structures and on the perfect cell, with the atoms held. Those are the states that were stable in r²SCAN or might become so, and the hybrid hasn't tested any other charge. The valence-band top is the perfect cell's highest level, moved by r²SCAN's step from its k-point to the true top, and the gap of 1.3 eV is HSE06's by our DFT code. These values leave out spin–orbit coupling, which narrows the ground state's gap by 0.02 eV.", "As the Fermi level rises through the gap, the defect's charge goes from +1 to 0. (+1/0) is shallow: no deeper state of its electron was found, and a hydrogen-like model with a calculated band mass of 0.53 free-electron masses binds it by roughly 0.049 eV. No negative state was found to be stable in the gap (though the crossing (+1/−1) lies only 0.08 eV inside the conduction band).", "Counting from the valence-band top, the study from r²SCAN+rVV10's energies, in the same gap, has (+1/0) shallow, about 0.049 eV from the conduction-band bottom by a hydrogen-like model.", "At a charge of +1, it has 6 Sb at 3.39 to 4.50 Å, 4 Al at 4.04 to 4.18 Å and 3 Cs at 4.16 to 4.55 Å, where Cs had 7 Sb at 3.78 to 4.32 Å, 5 Cs at 4.08 to 4.36 Å and 4 Al at 4.42 Å (of which 2 Cs are now 4.57 to 4.60 Å away and 1 Sb is now 4.60 Å away), and lies 0.4 Å off the site.", "At a charge of −1 the extra electrons spread widely from each of the search's usual starting structures that settled in PBEsol, whose conduction band lies too low. So four distorted starting structures were relaxed again at a k-point where that band lies 0.07 eV higher. None gave a settled structure with those electrons localised in the gap. A DX centre isn't ruled out."], "on_the_method": {"known_error": "Twenty donors' levels were 0.13 eV from measured ones on average, but the eight deeper than 0.1 eV were 0.3 off and the worst 1.2."}}, "run_times": {"this_property": ["Our DFT code, r²SCAN single point (16 atoms, 18 k-points): 5 s on 4 vCPUs (AMD EPYC).", "Our DFT code, r²SCAN single point (16 atoms, 72 k-points): 6 s on 16 vCPUs (AMD EPYC).", "Our DFT code, r²SCAN single point with band energies, 2 runs (16 atoms, 18 k-points): 6 s (bands at 27 k-points) and 8 s (bands at 56 k-points) on 16 vCPUs (AMD EPYC).", "Our DFT code, r²SCAN single point with band energies (16 atoms, 36 k-points, bands at 4 k-points): 10 s on 4 vCPUs (AMD EPYC).", "Our DFT code, HSE06 single point with band energies (16 atoms, 24 k-points, bands at 4 k-points): 1.8 min on 32 vCPUs (AMD EPYC).", "Our DFT code, r²SCAN DFPT Γ-point phonons, permittivity and Born charges with their ground state (16 atoms, 36 k-points, further k-points of its own for the field's response): 71 s on 16 vCPUs (AMD EPYC).", "pydefect, finite-size charge corrections, 15 runs: 2 to 3 s each on 4 vCPUs (AMD EPYC), summing to 31 s.", "Its runs, timed or not, include those on the perfect crystal, and the semilocal search for the defect's structures."]}}